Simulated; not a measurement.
{"material": "PtTe₂ on 3C-SiC(001)", "family": "contacts to silicon carbide", "design": {"semiconductor": "3C-SiC", "face": "(001)", "contact": "PtTe2"}, "name": "PtTe₂ on 3C-SiC(001)", "semiconductor": "3C-SiC", "semiconductor_face": "(001)", "contact": "PtTe2", "contact_structure": "relaxed from COD 1537197", "contact_space_group": "P-3m1", "spin": "none, so any magnetic order is left out", "terminating_element": null, "segregated_element": null, "method": "Periodic cells of alternating semiconductor and contact, each with two interfaces and its own orientation of the contact, which takes the strain. The learned potential PET-MAD chose each cell's endings and arrangement. Our DFT code then relaxed all but the semiconductor's middle in r²SCAN (PAW, 480 eV). A barrier joins r²SCAN's Fermi level to the bulk's HSE06 band edges through the electrostatic potential in that middle, with spin–orbit coupling in the valence edge. It and the interface energy are means of the cell's two interfaces. The interface energy is against the bulk semiconductor and the strained contact, whose strain energy is the learned potential's, at the chemical potentials given, which are in the middle of any range that is left free, and against the pure element for any added atoms. That with no reservoir has each cell at the potentials that favour it least, of those that the two crystals allow. A relaxation has settled once its forces are under 0.12 eV/Å and the next step promises under 0.03 eV, or once they are under 0.35 eV/Å and two steps have gained under 0.03 eV.", "check_against_measurements": {"summary": "This method failed its comparison with measurements on such contacts. Against 8 published barriers of cleanly laid or reacted contacts on bare 6H-SiC, it was 0.39 eV off (root mean square), and 0.18 eV too high on average. Seven more, on oxygen-covered 3C-SiC, were 0.71 eV too low. Over all 15, the difference between two contacts was 0.51 eV off, which is worse than the 0.41 eV of predicting none, and had the right sign in only 12 of 23 pairs that differ by 0.2 eV or more. Most compounds, and interface energies, are unchecked. The calculated gaps are 0.11 to 0.14 eV under the measured ones in Hara's thesis (Kyoto University). So these values are this method's, and aren't known to be a real contact's.", "properties": {}}, "notes": ["every interface is clean and at 0 K; the search lets the outer 3 to 4 Å of each crystal mix, which for a reactive metal can take up most or all of the contact, as that may be only 11 Å thick", "the search is short and can miss the lowest arrangement, and the barriers have no image lowering or band bending", "the k-mesh is shifted to leave out the zone's centre, so states at a band's very edge aren't sampled; a negative barrier means that the Fermi level lies in the band, and its size is rough", "VASP supplied the band edges' small steps from the k-mesh to the true extrema, and the spin–orbit shift"], "caution": "Some of these results are doubtful; see the notes after them.", "electron_barrier_eV": 0.28, "hole_barrier_eV": 1.94, "hse06_band_gap_eV": 2.22, "interface_energy_J_per_m2": 1.33, "interface_energy_with_no_reservoir_J_per_m2": 1.84, "values_are": "means over the cells", "cells_without_a_result": 0, "barrier_standard_error_eV": 0.18, "barrier_standard_error_is": "from these cells' scatter", "chemical_potentials_against_the_elements_eV": {"Si": -0.36, "C": -0.36, "Pt": -0.64, "Te": -0.32}, "cells": [{"contact_face": "(10-10)", "contact_strains_percent": [5.1, -5.6], "area_angstrom2": 66.3, "formula": "C63Pt15Si70Te20", "electron_barrier_eV": 0.51, "hole_barrier_eV": 1.71, "interface_energy_J_per_m2": 1.23, "rough_electron_barriers_at_the_semiconductors_upper_and_lower_faces_from_the_field_in_its_middle_eV": [0.64, 0.38], "k_mesh": [4, 4, 1], "largest_force_eV_per_angstrom": 0.04, "relaxation_settled": true, "thickest_mixed_layer_angstrom": 0.0, "contact_atoms": 35, "contact_atoms_over_3.6_angstrom_from_the_semiconductors": 21, "structure_from_the_learned_potential": {"lattice_angstrom": [[3.079, 6.157, 0.0], [-9.236, 3.079, 0.0], [-3.155, 2.691, 34.659]], "species": ["Te", "Te", "Te", "Pt", "Pt", "Te", "Te", "Pt", "Pt", "Si", "Si", "Si", "Si", "Si", "Si", "Si", "C", "C", "C", "C", "C", "C", "C", "Si", "Si", "Si", "Si", "Si", "Si", "Si", "C", "C", "C", "C", "C", "C", "C", "Si", "Si", "Si", "Si", "Si", "Si", "Si", "C", "C", "C", "C", "C", "C", "C", "Si", "Si", "Si", "Si", "Si", "Si", "Si", "C", "C", "C", "C", "C", "C", "C", "Si", "Si", "Si", "Si", "Si", "Si", "Si", "C", "C", "C", "C", "C", "C", "C", "Si", "Si", "Si", "Si", "Si", "Si", "Si", "C", "C", "C", "C", "C", "C", "C", "Si", "Si", "Si", "Si", "Si", "Si", "Si", "C", "C", "C", "C", "C", "C", "C", "Si", "Si", "Si", "Si", "Si", "Si", "Si", "C", "C", "C", "C", "C", "C", "C", "Si", "Si", "Si", "Si", "Si", "Si", "Si", "C", "C", "C", "C", "C", "C", "C", "Si", "Si", "Si", "Si", "Si", "Si", "Si", "Pt", "Pt", "Pt", "Pt", "Pt", "Te", "Te", "Te", "Te", "Te", "Te", "Pt", "Pt", "Pt", "Te", "Te", "Te", "Te", "Te", "Te", "Pt", "Pt", "Pt", "Te", "Te", "Te"], "cartesian_positions_angstrom": [[1.008, 3.697, -14.297], [-4.465, 7.524, -14.212], [-3.567, 2.624, -13.693], [-2.831, 4.902, -12.303], [-2.721, 7.848, -12.138], [-0.379, 1.183, -12.148], [-6.101, 4.729, -12.152], [-0.026, 4.561, -12.028], [-6.326, 7.647, -12.144], [-4.529, 7.69, -10.549], [-4.3, 4.657, -10.383], [-4.385, 1.541, -10.332], [-1.531, 4.655, -10.328], [1.466, 4.62, -10.322], [-7.813, 4.607, -10.313], [-1.985, 1.506, -10.227], [-7.696, 3.045, -9.329], [-4.577, 6.195, -9.334], [-4.568, 3.128, -9.281], [-1.569, 3.079, -9.253], [1.505, 3.066, -9.259], [-1.529, 6.171, -9.208], [1.499, 6.132, -9.205], [-6.139, 3.097, -8.225], [-6.13, 6.154, -8.222], [-6.159, 9.216, -8.191], [-3.074, 6.194, -8.171], [-0.03, 3.064, -8.16], [-3.082, 3.11, -8.126], [-0.022, 6.135, -8.103], [-6.151, 4.626, -7.118], [-6.151, 7.681, -7.109], [-3.077, 7.731, -7.097], [0.001, 1.52, -7.092], [-3.082, 4.652, -7.066], [-3.083, 1.549, -7.059], [-0.011, 4.59, -7.053], [-7.689, 4.617, -6.005], [-4.615, 7.704, -6.001], [-4.624, 4.63, -5.991], [1.546, 4.604, -5.992], [-1.537, 1.533, -5.983], [-4.625, 1.553, -5.982], [-1.548, 4.62, -5.97], [-1.54, 3.074, -4.897], [-1.542, 6.165, -4.897], [-7.692, 6.15, -4.906], [1.542, 6.148, -4.905], [-4.622, 3.089, -4.9], [-4.62, 6.167, -4.906], [-7.696, 3.082, -4.909], [0.0, 0.0, -3.81], [0.0, 3.079, -3.81], [-6.157, 3.079, -3.81], [-6.157, 6.157, -3.81], [0.0, 6.157, -3.81], [-3.079, 3.079, -3.81], [-3.079, 6.157, -3.81], [0.0, 1.539, -2.721], [0.0, 4.618, -2.721], [-6.157, 4.618, -2.721], [-6.157, 7.696, -2.721], [-3.079, 1.539, -2.721], [-3.079, 4.618, -2.721], [-3.079, 7.696, -2.721], [-4.618, 7.696, -1.633], [-7.696, 4.618, -1.633], [-4.618, 1.539, -1.633], [-4.618, 4.618, -1.633], [1.539, 4.618, -1.633], [-1.539, 1.539, -1.633], [-1.539, 4.618, -1.633], [-7.696, 3.079, -0.544], [-7.696, 6.157, -0.544], [-4.618, 3.079, -0.544], [-4.618, 6.157, -0.544], [1.539, 6.157, -0.544], [-1.539, 3.079, -0.544], [-1.539, 6.157, -0.544], [-3.079, 6.157, 0.544], [-6.157, 3.079, 0.544], [0.0, 6.157, 0.544], [-3.079, 3.079, 0.544], [-6.157, 6.157, 0.544], [0.0, 0.0, 0.544], [0.0, 3.079, 0.544], [-3.079, 7.696, 1.633], [-6.157, 4.618, 1.633], [-3.079, 1.539, 1.633], [-3.079, 4.618, 1.633], [-6.157, 7.696, 1.633], [0.0, 1.539, 1.633], [0.0, 4.618, 1.633], [-1.539, 4.618, 2.721], [-4.618, 1.539, 2.721], [1.539, 4.618, 2.721], [-1.539, 1.539, 2.721], [-4.618, 4.618, 2.721], [-4.618, 7.696, 2.721], [-7.696, 4.618, 2.721], [-1.539, 6.157, 3.81], [-4.618, 3.079, 3.81], [1.539, 6.157, 3.81], [-1.539, 3.079, 3.81], [-4.618, 6.157, 3.81], [-7.696, 3.079, 3.81], [1.539, 3.079, 3.81], [-0.001, 3.07, 4.896], [0.001, 6.156, 4.897], [-6.158, 6.151, 4.903], [-0.004, -0.02, 4.9], [-3.075, 3.089, 4.896], [-3.075, 6.169, 4.899], [-6.157, 3.079, 4.902], [-0.008, 1.52, 5.979], [-3.064, 4.635, 5.985], [-3.083, 1.548, 5.982], [0.005, 4.61, 5.988], [-6.156, 4.614, 5.998], [-3.083, 7.705, 6.005], [-6.16, 7.679, 6.01], [-1.546, 1.526, 7.059], [-7.716, 4.57, 7.07], [-4.595, 4.65, 7.071], [-4.613, 1.584, 7.079], [-1.523, 4.64, 7.074], [1.526, 4.568, 7.094], [-4.62, 7.685, 7.112], [1.529, 6.123, 8.153], [-1.535, 3.086, 8.151], [-1.526, 6.198, 8.16], [-4.59, 3.138, 8.163], [-7.725, 6.081, 8.176], [-7.709, 3.054, 8.209], [-4.61, 6.158, 8.211], [0.01, 6.319, 9.228], [-0.03, 2.826, 9.238], [-3.051, 3.249, 9.256], [-6.133, 3.312, 9.282], [-6.19, 9.063, 9.286], [-6.178, 5.837, 9.291], [-3.05, 6.308, 9.298], [-3.048, 1.713, 10.922], [-6.453, 7.408, 10.989], [-0.35, 1.331, 10.99], [-2.795, 4.81, 11.017], [-2.769, 7.915, 11.042], [-0.005, 4.575, 11.099], [-7.914, 2.776, 12.4], [-4.456, 3.51, 12.57], [-6.655, 5.848, 13.33], [-2.512, 6.385, 13.497], [-1.312, 1.34, 13.619], [0.372, 3.064, 14.818], [-4.811, 7.24, 14.7], [-3.766, 2.051, 14.693], [2.108, 4.746, 15.96], [-6.161, 2.777, 15.865], [-1.99, 3.797, 15.833], [-0.372, 6.847, 16.997], [0.658, 1.662, 17.218], [-4.467, 5.817, 17.18], [-1.747, 2.49, 18.179], [-6.867, 6.48, 18.359], [-2.741, 7.701, 18.185], [-0.015, 4.377, 19.069], [-5.28, 8.287, 19.649], [-4.125, 3.45, 19.07]]}, "structure_relaxed_in_r2scan": {"lattice_angstrom": [[3.079, 6.157, 0.0], [-9.236, 3.079, 0.0], [-3.216, 2.731, 34.666]], "species": ["Te", "Te", "Te", "Pt", "Pt", "Te", "Te", "Pt", "Pt", "Si", "Si", "Si", "Si", "Si", "Si", "Si", "C", "C", "C", "C", "C", "C", "C", "Si", "Si", "Si", "Si", "Si", "Si", "Si", "C", "C", "C", "C", "C", "C", "C", "Si", "Si", "Si", "Si", "Si", "Si", "Si", "C", "C", "C", "C", "C", "C", "C", "Si", "Si", "Si", "Si", "Si", "Si", "Si", "C", "C", "C", "C", "C", "C", "C", "Si", "Si", "Si", "Si", "Si", "Si", "Si", "C", "C", "C", "C", "C", "C", "C", "Si", "Si", "Si", "Si", "Si", "Si", "Si", "C", "C", "C", "C", "C", "C", "C", "Si", "Si", "Si", "Si", "Si", "Si", "Si", "C", "C", "C", "C", "C", "C", "C", "Si", "Si", "Si", "Si", "Si", "Si", "Si", "C", "C", "C", "C", "C", "C", "C", "Si", "Si", "Si", "Si", "Si", "Si", "Si", "C", "C", "C", "C", "C", "C", "C", "Si", "Si", "Si", "Si", "Si", "Si", "Si", "Pt", "Pt", "Pt", "Pt", "Pt", "Te", "Te", "Te", "Te", "Te", "Te", "Pt", "Pt", "Pt", "Te", "Te", "Te", "Te", "Te", "Te", "Pt", "Pt", "Pt", "Te", "Te", "Te"], "cartesian_positions_angstrom": [[1.016, 3.78, -14.323], [-4.428, 7.558, -14.259], [-3.503, 2.599, -13.699], [-2.903, 4.896, -12.274], [-2.744, 7.857, -12.118], [-0.365, 1.204, -12.147], [-6.053, 4.749, -12.162], [-0.052, 4.501, -12.042], [-6.299, 7.63, -12.113], [-4.53, 7.689, -10.523], [-4.299, 4.649, -10.33], [-4.39, 1.536, -10.321], [-1.556, 4.638, -10.328], [1.438, 4.612, -10.342], [-7.785, 4.611, -10.317], [-1.976, 1.509, -10.224], [-7.686, 3.051, -9.323], [-4.573, 6.194, -9.305], [-4.568, 3.115, -9.256], [-1.573, 3.075, -9.238], [1.506, 3.068, -9.263], [-1.532, 6.157, -9.205], [1.495, 6.122, -9.216], [-6.138, 3.095, -8.213], [-6.134, 6.154, -8.214], [-6.162, 9.218, -8.199], [-3.068, 6.192, -8.159], [-0.029, 3.059, -8.162], [-3.08, 3.1, -8.114], [-0.022, 6.125, -8.109], [-6.152, 4.625, -7.109], [-6.154, 7.685, -7.107], [-3.074, 7.728, -7.086], [-0.001, 1.517, -7.092], [-3.08, 4.645, -7.056], [-3.083, 1.538, -7.054], [-0.009, 4.587, -7.052], [-7.692, 4.616, -6.004], [-4.617, 7.704, -6.001], [-4.624, 4.628, -5.989], [1.546, 4.604, -5.993], [-1.537, 1.529, -5.984], [-4.624, 1.548, -5.979], [-1.544, 4.617, -5.969], [-1.54, 3.072, -4.895], [-1.541, 6.161, -4.894], [-7.693, 6.15, -4.904], [1.542, 6.147, -4.902], [-4.62, 3.087, -4.897], [-4.62, 6.166, -4.904], [-7.697, 3.081, -4.907], [0.0, 0.0, -3.81], [0.0, 3.079, -3.81], [-6.157, 3.079, -3.81], [-6.157, 6.157, -3.81], [0.0, 6.157, -3.81], [-3.079, 3.079, -3.81], [-3.079, 6.157, -3.81], [0.0, 1.539, -2.721], [0.0, 4.618, -2.721], [-6.157, 4.618, -2.721], [-6.157, 7.696, -2.721], [-3.079, 1.539, -2.721], [-3.079, 4.618, -2.721], [-3.079, 7.696, -2.721], [-4.618, 7.696, -1.633], [-7.696, 4.618, -1.633], [-4.618, 1.539, -1.633], [-4.618, 4.618, -1.633], [1.539, 4.618, -1.633], [-1.539, 1.539, -1.633], [-1.539, 4.618, -1.633], [-7.696, 3.079, -0.544], [-7.696, 6.157, -0.544], [-4.618, 3.079, -0.544], [-4.618, 6.157, -0.544], [1.539, 6.157, -0.544], [-1.539, 3.079, -0.544], [-1.539, 6.157, -0.544], [-3.079, 6.157, 0.544], [-6.157, 3.079, 0.544], [0.0, 6.157, 0.544], [-3.079, 3.079, 0.544], [-6.157, 6.157, 0.544], [0.0, 0.0, 0.544], [0.0, 3.079, 0.544], [-3.079, 7.696, 1.633], [-6.157, 4.618, 1.633], [-3.079, 1.539, 1.633], [-3.079, 4.618, 1.633], [-6.157, 7.696, 1.633], [0.0, 1.539, 1.633], [0.0, 4.618, 1.633], [-1.539, 4.618, 2.721], [-4.618, 1.539, 2.721], [1.539, 4.618, 2.721], [-1.539, 1.539, 2.721], [-4.618, 4.618, 2.721], [-4.618, 7.696, 2.721], [-7.696, 4.618, 2.721], [-1.539, 6.157, 3.81], [-4.618, 3.079, 3.81], [1.539, 6.157, 3.81], [-1.539, 3.079, 3.81], [-4.618, 6.157, 3.81], [-7.696, 3.079, 3.81], [1.539, 3.079, 3.81], [-0.002, 3.072, 4.894], [0.001, 6.157, 4.898], [-6.16, 6.152, 4.906], [-0.006, -0.017, 4.901], [-3.074, 3.086, 4.896], [-3.074, 6.169, 4.901], [-6.158, 3.078, 4.904], [-0.014, 1.524, 5.973], [-3.061, 4.632, 5.979], [-3.083, 1.547, 5.98], [0.004, 4.611, 5.982], [-6.158, 4.612, 5.996], [-3.081, 7.705, 6.004], [-6.163, 7.68, 6.008], [-1.549, 1.529, 7.062], [-7.723, 4.575, 7.066], [-4.592, 4.644, 7.065], [-4.611, 1.582, 7.085], [-1.52, 4.641, 7.073], [1.52, 4.573, 7.094], [-4.623, 7.681, 7.11], [1.525, 6.13, 8.155], [-1.538, 3.089, 8.151], [-1.528, 6.198, 8.163], [-4.586, 3.135, 8.163], [-7.731, 6.084, 8.165], [-7.716, 3.052, 8.193], [-4.61, 6.148, 8.194], [0.007, 6.317, 9.236], [-0.029, 2.831, 9.229], [-3.049, 3.252, 9.264], [-6.141, 3.312, 9.252], [-6.191, 9.088, 9.277], [-6.179, 5.842, 9.273], [-3.065, 6.272, 9.281], [-3.048, 1.719, 10.932], [-6.421, 7.41, 10.971], [-0.366, 1.35, 11.002], [-2.774, 4.829, 11.062], [-2.8, 7.904, 11.015], [-0.01, 4.574, 11.106], [-7.919, 2.809, 12.378], [-4.506, 3.526, 12.512], [-6.615, 5.892, 13.332], [-2.484, 6.351, 13.498], [-1.24, 1.354, 13.596], [0.41, 3.067, 14.812], [-4.797, 7.3, 14.678], [-3.74, 2.061, 14.617], [2.096, 4.779, 15.991], [-6.133, 2.806, 15.801], [-1.976, 3.795, 15.762], [-0.222, 6.855, 16.908], [0.723, 1.658, 17.218], [-4.434, 5.902, 17.238], [-1.72, 2.539, 18.112], [-6.887, 6.539, 18.396], [-2.631, 7.764, 18.084], [-0.062, 4.392, 19.059], [-5.526, 8.362, 19.813], [-4.096, 3.504, 18.998]]}}, {"contact_face": "(01-11)", "contact_strains_percent": [1.4, -5.7], "area_angstrom2": 75.8, "formula": "C88Pt14Si97Te25", "electron_barrier_eV": -0.08, "hole_barrier_eV": 2.31, "interface_energy_J_per_m2": 1.36, "rough_electron_barriers_at_the_semiconductors_upper_and_lower_faces_from_the_field_in_its_middle_eV": [-0.21, 0.04], "k_mesh": [4, 4, 1], "largest_force_eV_per_angstrom": 0.05, "relaxation_settled": true, "thickest_mixed_layer_angstrom": 1.3, "contact_atoms": 39, "contact_atoms_over_3.6_angstrom_from_the_semiconductors": 24, "structure_from_the_learned_potential": {"lattice_angstrom": [[6.157, 6.157, 0.0], [-6.157, 6.157, 0.0], [0.243, 2.663, 39.978]], "species": ["Te", "Te", "Te", "Te", "Te", "Pt", "Pt", "Te", "Pt", "Si", "Si", "Si", "Si", "Si", "Si", "Si", "Si", "C", "C", "C", "C", "C", "C", "C", "C", "Si", "Si", "Si", "Si", "Si", "Si", "Si", "Si", "C", "C", "C", "C", "C", "C", "C", "C", "Si", "Si", "Si", "Si", "Si", "Si", "Si", "Si", "C", "C", "C", "C", "C", "C", "C", "C", "Si", "Si", "Si", "Si", "Si", "Si", "Si", "Si", "C", "C", "C", "C", "C", "C", "C", "C", "Si", "Si", "Si", "Si", "Si", "Si", "Si", "Si", "C", "C", "C", "C", "C", "C", "C", "C", "Si", "Si", "Si", "Si", "Si", "Si", "Si", "Si", "C", "C", "C", "C", "C", "C", "C", "C", "Si", "Si", "Si", "Si", "Si", "Si", "Si", "Si", "C", "C", "C", "C", "C", "C", "C", "C", "Si", "Si", "Si", "Si", "Si", "Si", "Si", "Si", "C", "C", "C", "C", "C", "C", "C", "C", "Si", "Si", "Si", "Si", "Si", "Si", "Si", "Si", "C", "C", "C", "C", "C", "C", "C", "C", "Si", "Si", "Si", "Si", "Si", "Si", "Si", "Si", "C", "C", "C", "C", "C", "C", "C", "C", "Si", "Si", "Si", "Si", "Si", "Si", "Si", "Si", "C", "C", "C", "C", "C", "C", "C", "C", "Si", "Si", "Si", "Si", "Si", "Si", "Si", "Si", "Pt", "Te", "Te", "Te", "Te", "Pt", "Si", "Te", "Te", "Pt", "Pt", "Pt", "Te", "Te", "Te", "Te", "Te", "Te", "Te", "Pt", "Pt", "Pt", "Te", "Te", "Te", "Te", "Te", "Te", "Pt", "Pt", "Pt"], "cartesian_positions_angstrom": [[0.772, 4.186, -17.477], [-1.285, 10.141, -16.938], [-3.362, 3.972, -16.595], [1.647, 3.033, -14.432], [4.597, 6.444, -14.318], [1.459, 9.233, -14.351], [-1.42, 9.4, -14.31], [-1.519, 5.943, -14.308], [-1.677, 3.086, -14.296], [0.04, 9.231, -12.543], [2.933, 9.244, -12.573], [-0.113, 3.081, -12.556], [-2.869, 9.245, -12.51], [2.752, 6.186, -12.478], [0.32, 6.164, -12.48], [-5.84, 6.172, -12.485], [-3.397, 6.15, -12.488], [3.079, 4.629, -11.455], [0.007, 7.695, -11.432], [0.014, 4.604, -11.46], [-3.071, 7.702, -11.455], [0.012, 10.787, -11.445], [0.015, 1.564, -11.453], [3.043, 7.723, -11.438], [-3.11, 4.611, -11.443], [4.628, 4.642, -10.362], [-1.549, 4.626, -10.375], [4.606, 7.702, -10.372], [-1.529, 7.683, -10.356], [1.543, 4.599, -10.338], [1.547, 1.572, -10.337], [1.53, 7.718, -10.312], [1.532, 10.768, -10.317], [-1.54, 9.243, -9.282], [-1.541, 3.085, -9.285], [4.616, 6.171, -9.274], [-1.541, 6.152, -9.271], [1.538, 6.153, -9.264], [-4.619, 6.173, -9.266], [1.544, 3.086, -9.247], [1.532, 9.243, -9.234], [-3.078, 6.161, -8.169], [3.079, 6.161, -8.169], [-0.003, 6.154, -8.168], [-0.003, 0.011, -8.17], [-0.007, 3.084, -8.169], [-3.069, 9.24, -8.165], [-3.073, 3.084, -8.164], [-0.011, 9.241, -8.161], [-0.005, 7.696, -7.084], [-3.077, 4.624, -7.082], [3.081, 7.7, -7.084], [-0.005, 10.784, -7.085], [-3.075, 7.7, -7.084], [3.083, 4.623, -7.084], [-0.003, 1.546, -7.084], [-0.003, 4.62, -7.082], [-4.619, 4.621, -5.991], [1.54, 4.619, -5.991], [-4.617, 7.7, -5.991], [1.538, 7.698, -5.992], [4.618, 7.698, -5.987], [-1.54, 4.621, -5.986], [4.618, 4.622, -5.986], [-1.54, 7.698, -5.986], [-1.54, 3.081, -4.902], [-1.54, 6.159, -4.901], [-4.618, 6.16, -4.904], [1.539, 3.08, -4.903], [1.539, 6.159, -4.905], [1.538, 9.238, -4.905], [-1.539, 9.238, -4.902], [4.617, 6.16, -4.901], [0.0, 0.0, -3.81], [0.0, 3.079, -3.81], [-3.079, 3.079, -3.81], [-3.079, 6.157, -3.81], [3.079, 3.079, -3.81], [3.079, 6.157, -3.81], [0.0, 6.157, -3.81], [0.0, 9.236, -3.81], [0.0, 1.539, -2.721], [0.0, 4.618, -2.721], [-3.079, 4.618, -2.721], [-3.079, 7.696, -2.721], [3.079, 4.618, -2.721], [3.079, 7.696, -2.721], [0.0, 7.696, -2.721], [0.0, 10.775, -2.721], [1.539, 10.775, -1.633], [1.539, 1.539, -1.633], [4.618, 7.696, -1.633], [-1.539, 4.618, -1.633], [-1.539, 7.696, -1.633], [4.618, 4.618, -1.633], [1.539, 4.618, -1.633], [1.539, 7.696, -1.633], [-4.618, 6.157, -0.544], [1.539, 3.079, -0.544], [-1.539, 3.079, -0.544], [-1.539, 6.157, -0.544], [-1.539, 9.236, -0.544], [4.618, 6.157, -0.544], [1.539, 6.157, -0.544], [1.539, 9.236, -0.544], [-3.079, 3.079, 0.544], [-3.079, 6.157, 0.544], [0.0, 0.0, 0.544], [0.0, 3.079, 0.544], [0.0, 6.157, 0.544], [0.0, 9.236, 0.544], [3.079, 3.079, 0.544], [3.079, 6.157, 0.544], [-3.079, 4.618, 1.633], [-3.079, 7.696, 1.633], [0.0, 1.539, 1.633], [0.0, 4.618, 1.633], [0.0, 7.696, 1.633], [0.0, 10.775, 1.633], [3.079, 4.618, 1.633], [3.079, 7.696, 1.633], [4.618, 7.696, 2.721], [-1.539, 4.618, 2.721], [-4.618, 4.618, 2.721], [1.539, 1.539, 2.721], [1.539, 4.618, 2.721], [1.539, 7.696, 2.721], [-1.539, 7.696, 2.721], [4.618, 4.618, 2.721], [-1.539, 3.079, 3.81], [-1.539, 6.157, 3.81], [-4.618, 6.157, 3.81], [1.539, 3.079, 3.81], [1.539, 6.157, 3.81], [1.539, 9.236, 3.81], [-1.539, 9.236, 3.81], [4.618, 6.157, 3.81], [-0.001, -0.002, 4.895], [0.0, 3.078, 4.892], [-3.078, 3.076, 4.892], [-3.079, 6.155, 4.895], [3.08, 3.076, 4.893], [3.082, 6.156, 4.895], [0.0, 6.156, 4.897], [-0.0, 9.233, 4.894], [-0.002, 1.542, 5.988], [-3.085, 4.612, 5.99], [3.087, 7.698, 5.99], [-0.002, 10.77, 5.99], [3.086, 4.614, 5.99], [-3.084, 7.696, 5.992], [0.001, 4.614, 5.994], [0.002, 7.696, 5.995], [1.549, 4.608, 7.067], [1.552, 7.7, 7.067], [-1.546, 7.695, 7.07], [-1.547, 4.6, 7.069], [1.53, 1.539, 7.071], [1.533, 10.766, 7.072], [-1.534, 10.769, 7.078], [-1.532, 1.547, 7.077], [-1.567, 6.14, 8.15], [1.569, 6.155, 8.151], [-4.648, 6.153, 8.167], [4.644, 6.166, 8.174], [1.552, 9.231, 8.183], [1.534, 3.074, 8.18], [-1.539, 9.23, 8.186], [-1.539, 3.074, 8.206], [0.0, 6.143, 9.167], [-3.123, 6.143, 9.226], [3.122, 6.161, 9.232], [0.016, 9.22, 9.255], [-3.09, 9.222, 9.259], [0.01, 3.084, 9.28], [0.0, 12.308, 9.286], [-3.084, 3.087, 9.291], [-0.002, 7.649, 10.277], [0.012, 4.64, 10.328], [3.113, 4.631, 10.327], [-3.116, 7.666, 10.341], [0.021, 10.755, 10.382], [-3.113, 4.628, 10.388], [3.09, 7.696, 10.397], [0.01, 1.557, 10.427], [1.567, 4.979, 11.319], [1.503, 7.335, 11.338], [-1.538, 7.384, 11.327], [-1.532, 5.004, 11.346], [-1.526, 10.554, 11.41], [-1.539, 1.628, 11.474], [-4.598, 7.574, 11.5], [-4.631, 4.688, 11.534], [-1.664, 8.852, 13.071], [1.868, 3.344, 13.26], [-1.596, 3.431, 13.281], [4.777, 6.073, 13.326], [1.03, 8.839, 13.344], [-4.729, 6.17, 13.407], [-2.644, 7.041, 14.408], [-5.13, 5.809, 16.106], [-0.994, 5.757, 16.117], [-3.075, 7.44, 16.716], [1.013, 7.417, 16.694], [-1.042, 1.221, 16.847], [0.967, 2.94, 16.957], [-0.978, 9.137, 16.882], [3.055, 9.069, 17.038], [3.043, 5.735, 16.584], [-3.101, 7.598, 19.482], [0.958, 7.584, 19.603], [-1.034, 1.44, 19.576], [0.98, 3.21, 19.634], [-1.038, 9.389, 19.598], [3.044, 9.311, 19.752], [-1.106, 4.936, 19.897], [3.047, 4.955, 19.58], [1.033, 11.116, 19.946], [1.026, 3.42, 22.33], [-1.093, 9.573, 22.264], [3.102, 9.54, 22.467], [-1.032, 5.142, 22.621], [3.058, 5.114, 22.389], [1.026, 11.193, 22.698]]}, "structure_relaxed_in_r2scan": {"lattice_angstrom": [[6.157, 6.157, 0.0], [-6.157, 6.157, 0.0], [0.261, 2.672, 39.876]], "species": ["Te", "Te", "Te", "Te", "Te", "Pt", "Pt", "Te", "Pt", "Si", "Si", "Si", "Si", "Si", "Si", "Si", "Si", "C", "C", "C", "C", "C", "C", "C", "C", "Si", "Si", "Si", "Si", "Si", "Si", "Si", "Si", "C", "C", "C", "C", "C", "C", "C", "C", "Si", "Si", "Si", "Si", "Si", "Si", "Si", "Si", "C", "C", "C", "C", "C", "C", "C", "C", "Si", "Si", "Si", "Si", "Si", "Si", "Si", "Si", "C", "C", "C", "C", "C", "C", "C", "C", "Si", "Si", "Si", "Si", "Si", "Si", "Si", "Si", "C", "C", "C", "C", "C", "C", "C", "C", "Si", "Si", "Si", "Si", "Si", "Si", "Si", "Si", "C", "C", "C", "C", "C", "C", "C", "C", "Si", "Si", "Si", "Si", "Si", "Si", "Si", "Si", "C", "C", "C", "C", "C", "C", "C", "C", "Si", "Si", "Si", "Si", "Si", "Si", "Si", "Si", "C", "C", "C", "C", "C", "C", "C", "C", "Si", "Si", "Si", "Si", "Si", "Si", "Si", "Si", "C", "C", "C", "C", "C", "C", "C", "C", "Si", "Si", "Si", "Si", "Si", "Si", "Si", "Si", "C", "C", "C", "C", "C", "C", "C", "C", "Si", "Si", "Si", "Si", "Si", "Si", "Si", "Si", "C", "C", "C", "C", "C", "C", "C", "C", "Si", "Si", "Si", "Si", "Si", "Si", "Si", "Si", "Pt", "Te", "Te", "Te", "Te", "Pt", "Si", "Te", "Te", "Pt", "Pt", "Pt", "Te", "Te", "Te", "Te", "Te", "Te", "Te", "Pt", "Pt", "Pt", "Te", "Te", "Te", "Te", "Te", "Te", "Pt", "Pt", "Pt"], "cartesian_positions_angstrom": [[0.721, 4.183, -17.415], [-1.29, 10.105, -16.942], [-3.394, 3.907, -16.585], [1.684, 2.998, -14.434], [4.612, 6.456, -14.336], [1.467, 9.218, -14.336], [-1.462, 9.408, -14.323], [-1.51, 5.93, -14.317], [-1.668, 3.045, -14.292], [0.014, 9.231, -12.557], [2.953, 9.242, -12.566], [-0.126, 3.073, -12.563], [-2.853, 9.244, -12.501], [2.77, 6.183, -12.47], [0.311, 6.162, -12.472], [-5.846, 6.162, -12.477], [-3.378, 6.143, -12.477], [3.08, 4.624, -11.441], [0.006, 7.699, -11.425], [0.019, 4.598, -11.451], [-3.069, 7.698, -11.442], [0.014, 10.777, -11.434], [0.022, 1.559, -11.445], [3.044, 7.72, -11.425], [-3.109, 4.607, -11.427], [4.63, 4.642, -10.363], [-1.546, 4.623, -10.375], [4.609, 7.694, -10.375], [-1.528, 7.676, -10.356], [1.544, 4.591, -10.335], [1.548, 1.571, -10.335], [1.53, 7.714, -10.316], [1.533, 10.766, -10.318], [-1.537, 9.239, -9.277], [-1.538, 3.08, -9.278], [4.619, 6.168, -9.265], [-1.538, 6.148, -9.262], [1.537, 6.15, -9.256], [-4.617, 6.17, -9.255], [1.547, 3.081, -9.235], [1.533, 9.24, -9.227], [-3.076, 6.159, -8.168], [3.08, 6.158, -8.17], [-0.002, 6.152, -8.167], [-0.002, 0.009, -8.169], [-0.008, 3.08, -8.168], [-3.065, 9.238, -8.166], [-3.071, 3.08, -8.166], [-0.011, 9.238, -8.162], [-0.004, 7.694, -7.078], [-3.076, 4.62, -7.078], [3.081, 7.697, -7.079], [-0.004, 10.781, -7.078], [-3.073, 7.698, -7.078], [3.084, 4.62, -7.078], [-0.003, 1.544, -7.077], [-0.002, 4.616, -7.076], [-4.618, 4.619, -5.991], [1.54, 4.617, -5.991], [-4.617, 7.698, -5.991], [1.539, 7.697, -5.991], [4.617, 7.697, -5.987], [-1.54, 4.619, -5.986], [4.618, 4.621, -5.986], [-1.539, 7.695, -5.986], [-1.54, 3.079, -4.898], [-1.539, 6.157, -4.896], [-4.618, 6.158, -4.9], [1.54, 3.079, -4.899], [1.539, 6.157, -4.9], [1.539, 9.236, -4.9], [-1.539, 9.236, -4.898], [4.618, 6.158, -4.896], [0.0, 0.0, -3.81], [0.0, 3.079, -3.81], [-3.079, 3.079, -3.81], [-3.079, 6.157, -3.81], [3.079, 3.079, -3.81], [3.079, 6.157, -3.81], [0.0, 6.157, -3.81], [0.0, 9.236, -3.81], [0.0, 1.539, -2.721], [0.0, 4.618, -2.721], [-3.079, 4.618, -2.721], [-3.079, 7.696, -2.721], [3.079, 4.618, -2.721], [3.079, 7.696, -2.721], [0.0, 7.696, -2.721], [0.0, 10.775, -2.721], [1.539, 10.775, -1.633], [1.539, 1.539, -1.633], [4.618, 7.696, -1.633], [-1.539, 4.618, -1.633], [-1.539, 7.696, -1.633], [4.618, 4.618, -1.633], [1.539, 4.618, -1.633], [1.539, 7.696, -1.633], [-4.618, 6.157, -0.544], [1.539, 3.079, -0.544], [-1.539, 3.079, -0.544], [-1.539, 6.157, -0.544], [-1.539, 9.236, -0.544], [4.618, 6.157, -0.544], [1.539, 6.157, -0.544], [1.539, 9.236, -0.544], [-3.079, 3.079, 0.544], [-3.079, 6.157, 0.544], [0.0, 0.0, 0.544], [0.0, 3.079, 0.544], [0.0, 6.157, 0.544], [0.0, 9.236, 0.544], [3.079, 3.079, 0.544], [3.079, 6.157, 0.544], [-3.079, 4.618, 1.633], [-3.079, 7.696, 1.633], [0.0, 1.539, 1.633], [0.0, 4.618, 1.633], [0.0, 7.696, 1.633], [0.0, 10.775, 1.633], [3.079, 4.618, 1.633], [3.079, 7.696, 1.633], [4.618, 7.696, 2.721], [-1.539, 4.618, 2.721], [-4.618, 4.618, 2.721], [1.539, 1.539, 2.721], [1.539, 4.618, 2.721], [1.539, 7.696, 2.721], [-1.539, 7.696, 2.721], [4.618, 4.618, 2.721], [-1.539, 3.079, 3.81], [-1.539, 6.157, 3.81], [-4.618, 6.157, 3.81], [1.539, 3.079, 3.81], [1.539, 6.157, 3.81], [1.539, 9.236, 3.81], [-1.539, 9.236, 3.81], [4.618, 6.157, 3.81], [-0.001, -0.0, 4.9], [0.0, 3.081, 4.896], [-3.078, 3.079, 4.896], [-3.079, 6.157, 4.9], [3.08, 3.078, 4.897], [3.081, 6.157, 4.9], [-0.0, 6.157, 4.901], [-0.001, 9.233, 4.897], [-0.003, 1.546, 5.988], [-3.083, 4.614, 5.99], [3.088, 7.7, 5.989], [-0.003, 10.769, 5.99], [3.087, 4.614, 5.991], [-3.083, 7.699, 5.992], [0.001, 4.616, 5.995], [0.002, 7.697, 5.996], [1.55, 4.612, 7.073], [1.552, 7.703, 7.073], [-1.545, 7.702, 7.079], [-1.546, 4.608, 7.077], [1.53, 1.542, 7.077], [1.532, 10.77, 7.078], [-1.534, 10.77, 7.087], [-1.532, 1.55, 7.085], [-1.563, 6.148, 8.151], [1.573, 6.16, 8.148], [-4.652, 6.156, 8.16], [4.642, 6.168, 8.174], [1.55, 9.235, 8.179], [1.536, 3.078, 8.177], [-1.537, 9.236, 8.192], [-1.539, 3.08, 8.201], [0.008, 6.154, 9.178], [-3.128, 6.151, 9.23], [3.124, 6.163, 9.25], [0.02, 9.227, 9.273], [-3.092, 9.226, 9.274], [0.012, 3.09, 9.287], [-0.004, 12.313, 9.299], [-3.086, 3.091, 9.295], [0.007, 7.656, 10.276], [0.014, 4.646, 10.319], [3.109, 4.635, 10.336], [-3.122, 7.665, 10.328], [0.022, 10.766, 10.388], [-3.117, 4.632, 10.373], [3.096, 7.702, 10.397], [0.011, 1.564, 10.42], [1.562, 4.965, 11.341], [1.502, 7.372, 11.366], [-1.545, 7.4, 11.334], [-1.538, 5.025, 11.336], [-1.529, 10.532, 11.445], [-1.531, 1.646, 11.488], [-4.591, 7.595, 11.507], [-4.624, 4.704, 11.531], [-1.648, 8.81, 13.093], [1.872, 3.361, 13.3], [-1.577, 3.483, 13.281], [4.792, 6.094, 13.329], [1.064, 8.921, 13.364], [-4.723, 6.172, 13.384], [-2.621, 7.06, 14.413], [-5.119, 5.781, 16.135], [-1.02, 5.768, 16.175], [-3.091, 7.463, 16.701], [1.005, 7.431, 16.668], [-1.051, 1.228, 16.796], [0.962, 2.972, 16.906], [-0.998, 9.184, 16.829], [3.057, 9.083, 16.978], [3.007, 5.692, 16.586], [-3.112, 7.539, 19.462], [0.967, 7.577, 19.557], [-1.051, 1.417, 19.52], [0.957, 3.19, 19.587], [-1.041, 9.377, 19.552], [3.045, 9.319, 19.687], [-1.123, 4.965, 19.83], [3.034, 4.939, 19.598], [1.033, 11.148, 19.831], [1.014, 3.367, 22.283], [-1.089, 9.511, 22.218], [3.076, 9.465, 22.383], [-1.042, 5.093, 22.563], [3.044, 5.078, 22.376], [1.028, 11.161, 22.573]]}}, {"contact_face": "(10-11)", "contact_strains_percent": [1.4, -5.7], "area_angstrom2": 75.8, "formula": "C80Pt15Si88Te27", "electron_barrier_eV": 0.41, "hole_barrier_eV": 1.81, "interface_energy_J_per_m2": 1.39, "rough_electron_barriers_at_the_semiconductors_upper_and_lower_faces_from_the_field_in_its_middle_eV": [0.63, 0.19], "k_mesh": [4, 4, 1], "largest_force_eV_per_angstrom": 0.054, "relaxation_settled": true, "thickest_mixed_layer_angstrom": 0.0, "contact_atoms": 42, "contact_atoms_over_3.6_angstrom_from_the_semiconductors": 29, "structure_from_the_learned_potential": {"lattice_angstrom": [[6.157, 6.157, 0.0], [-6.157, 6.157, 0.0], [1.992, 0.333, 39.089]], "species": ["Te", "Te", "Te", "Te", "Te", "Te", "Te", "Te", "Te", "Pt", "Pt", "Pt", "Pt", "Si", "Si", "Si", "Si", "Si", "Si", "Si", "Si", "C", "C", "C", "C", "C", "C", "C", "C", "Si", "Si", "Si", "Si", "Si", "Si", "Si", "Si", "C", "C", "C", "C", "C", "C", "C", "C", "Si", "Si", "Si", "Si", "Si", "Si", "Si", "Si", "C", "C", "C", "C", "C", "C", "C", "C", "Si", "Si", "Si", "Si", "Si", "Si", "Si", "Si", "C", "C", "C", "C", "C", "C", "C", "C", "Si", "Si", "Si", "Si", "Si", "Si", "Si", "Si", "C", "C", "C", "C", "C", "C", "C", "C", "Si", "Si", "Si", "Si", "Si", "Si", "Si", "Si", "C", "C", "C", "C", "C", "C", "C", "C", "Si", "Si", "Si", "Si", "Si", "Si", "Si", "Si", "C", "C", "C", "C", "C", "C", "C", "C", "Si", "Si", "Si", "Si", "Si", "Si", "Si", "Si", "C", "C", "C", "C", "C", "C", "C", "C", "Si", "Si", "Si", "Si", "Si", "Si", "Si", "Si", "C", "C", "C", "C", "C", "C", "C", "C", "Si", "Si", "Si", "Si", "Si", "Si", "Si", "Si", "C", "C", "C", "C", "C", "C", "C", "C", "Si", "Si", "Si", "Si", "Si", "Si", "Si", "Si", "Pt", "Pt", "Te", "Te", "Te", "Te", "Te", "Te", "Pt", "Pt", "Pt", "Te", "Te", "Te", "Te", "Te", "Te", "Pt", "Pt", "Pt", "Te", "Te", "Te", "Te", "Te", "Te", "Pt", "Pt", "Pt"], "cartesian_positions_angstrom": [[2.05, 7.753, -15.626], [-1.839, 7.75, -15.548], [0.014, 1.589, -14.885], [4.006, 4.555, -14.833], [-3.848, 4.568, -14.804], [0.071, 4.554, -14.855], [0.056, 10.964, -12.223], [2.83, 7.488, -12.202], [-2.872, 7.866, -12.193], [0.004, 1.474, -12.165], [-0.017, 4.408, -12.166], [-2.995, 4.664, -12.136], [2.992, 4.628, -12.099], [-1.487, 4.617, -10.394], [-1.454, 1.551, -10.376], [1.44, 4.605, -10.379], [1.442, 1.564, -10.359], [4.48, 4.634, -10.334], [-4.414, 4.633, -10.328], [-1.192, 7.705, -10.274], [1.185, 7.676, -10.271], [4.605, 6.17, -9.278], [-4.595, 6.175, -9.28], [-1.548, 3.074, -9.28], [1.534, 9.25, -9.278], [-1.522, 9.266, -9.262], [1.532, 3.079, -9.263], [-1.519, 6.154, -9.263], [1.503, 6.135, -9.247], [-6.153, 6.161, -8.18], [3.084, 9.229, -8.179], [3.058, 6.165, -8.177], [-3.084, 9.235, -8.176], [-3.057, 6.173, -8.175], [-0.009, 3.075, -8.164], [0.007, 9.276, -8.148], [-0.008, 6.136, -8.129], [-3.078, 4.621, -7.099], [3.077, 4.621, -7.096], [-0.002, 1.535, -7.09], [3.073, 7.698, -7.091], [-3.073, 7.703, -7.088], [0.0, 7.71, -7.085], [0.004, 10.8, -7.078], [-0.007, 4.602, -7.066], [-4.616, 7.697, -5.991], [4.614, 7.694, -5.99], [4.614, 4.625, -5.988], [-4.611, 4.625, -5.988], [1.541, 4.615, -5.985], [1.539, 7.701, -5.986], [-1.538, 7.703, -5.985], [-1.546, 4.614, -5.982], [-1.542, 3.075, -4.904], [-1.54, 6.159, -4.905], [-4.616, 6.161, -4.904], [1.54, 3.077, -4.904], [1.539, 6.158, -4.906], [1.54, 9.241, -4.905], [-1.54, 9.242, -4.905], [4.616, 6.16, -4.904], [0.0, 0.0, -3.81], [0.0, 3.079, -3.81], [-3.079, 3.079, -3.81], [-3.079, 6.157, -3.81], [3.079, 3.079, -3.81], [3.079, 6.157, -3.81], [0.0, 6.157, -3.81], [0.0, 9.236, -3.81], [0.0, 1.539, -2.721], [0.0, 4.618, -2.721], [-3.079, 4.618, -2.721], [-3.079, 7.696, -2.721], [3.079, 4.618, -2.721], [3.079, 7.696, -2.721], [0.0, 7.696, -2.721], [0.0, 10.775, -2.721], [1.539, 10.775, -1.633], [1.539, 1.539, -1.633], [4.618, 7.696, -1.633], [-1.539, 4.618, -1.633], [-1.539, 7.696, -1.633], [4.618, 4.618, -1.633], [1.539, 4.618, -1.633], [1.539, 7.696, -1.633], [-4.618, 6.157, -0.544], [1.539, 3.079, -0.544], [-1.539, 3.079, -0.544], [-1.539, 6.157, -0.544], [-1.539, 9.236, -0.544], [4.618, 6.157, -0.544], [1.539, 6.157, -0.544], [1.539, 9.236, -0.544], [-3.079, 3.079, 0.544], [-3.079, 6.157, 0.544], [0.0, 0.0, 0.544], [0.0, 3.079, 0.544], [0.0, 6.157, 0.544], [0.0, 9.236, 0.544], [3.079, 3.079, 0.544], [3.079, 6.157, 0.544], [-3.079, 4.618, 1.633], [-3.079, 7.696, 1.633], [0.0, 1.539, 1.633], [0.0, 4.618, 1.633], [0.0, 7.696, 1.633], [0.0, 10.775, 1.633], [3.079, 4.618, 1.633], [3.079, 7.696, 1.633], [4.618, 7.696, 2.721], [-1.539, 4.618, 2.721], [-4.618, 4.618, 2.721], [1.539, 1.539, 2.721], [1.539, 4.618, 2.721], [1.539, 7.696, 2.721], [-1.539, 7.696, 2.721], [4.618, 4.618, 2.721], [-1.539, 3.079, 3.81], [-1.539, 6.157, 3.81], [-4.618, 6.157, 3.81], [1.539, 3.079, 3.81], [1.539, 6.157, 3.81], [1.539, 9.236, 3.81], [-1.539, 9.236, 3.81], [4.618, 6.157, 3.81], [0.0, -0.001, 4.895], [0.0, 3.078, 4.902], [-3.078, 3.077, 4.903], [-3.078, 6.155, 4.897], [3.079, 3.077, 4.903], [3.079, 6.156, 4.897], [0.0, 6.155, 4.894], [0.0, 9.233, 4.901], [-0.0, 7.686, 5.987], [-0.0, 10.779, 5.987], [0.0, 4.624, 5.989], [0.0, 1.533, 5.99], [-3.077, 4.622, 5.992], [-3.075, 7.688, 5.992], [3.077, 4.622, 5.992], [3.075, 7.689, 5.992], [-4.619, 4.624, 7.076], [4.62, 4.624, 7.076], [4.617, 7.683, 7.078], [-4.616, 7.683, 7.077], [-1.535, 4.627, 7.08], [1.533, 7.68, 7.081], [1.536, 4.628, 7.081], [-1.532, 7.68, 7.081], [1.527, 9.228, 8.145], [-1.542, 3.079, 8.145], [-1.527, 9.228, 8.144], [1.542, 3.079, 8.145], [-4.611, 6.153, 8.193], [4.613, 6.152, 8.193], [-1.527, 6.153, 8.208], [1.528, 6.154, 8.209], [3.066, 9.234, 9.208], [-3.065, 9.234, 9.208], [0.0, 3.066, 9.214], [0.0, 9.238, 9.238], [0.002, 12.304, 9.285], [-3.069, 6.15, 9.301], [3.072, 6.149, 9.3], [0.001, 6.152, 9.336], [0.0, 1.559, 10.323], [3.065, 7.728, 10.335], [-3.065, 7.729, 10.337], [3.099, 4.576, 10.345], [-3.096, 4.576, 10.345], [0.002, 10.743, 10.352], [-0.0, 4.577, 10.385], [0.0, 7.719, 10.418], [1.571, 4.232, 11.389], [-1.568, 4.232, 11.391], [1.542, 1.725, 11.419], [-1.54, 1.725, 11.418], [-1.566, 8.05, 11.444], [1.567, 8.051, 11.443], [1.521, 10.633, 11.487], [-1.516, 10.633, 11.487], [-4.66, 6.258, 13.129], [4.664, 6.26, 13.129], [1.932, 6.058, 13.228], [-1.93, 6.056, 13.233], [-1.972, 2.263, 14.908], [1.99, 2.263, 14.904], [0.02, 8.566, 14.98], [-0.006, 11.493, 15.201], [-2.047, 8.027, 16.571], [2.081, 8.026, 16.586], [0.01, 1.732, 16.644], [0.015, 4.191, 17.893], [4.09, 4.287, 17.926], [-4.063, 4.257, 18.013], [0.009, 7.472, 18.195], [4.07, 7.423, 18.24], [-4.039, 7.41, 18.22], [-2.039, 3.679, 19.622], [2.068, 3.634, 19.561], [0.014, 9.85, 19.588], [2.054, 6.02, 20.84], [0.086, -0.137, 20.999], [-2.101, 6.026, 21.006], [2.061, 9.256, 21.42], [-0.034, 3.079, 21.293], [-2.008, 9.24, 21.265], [0.046, 5.53, 22.556], [4.087, 5.527, 22.538], [-4.088, 5.573, 22.801]]}, "structure_relaxed_in_r2scan": {"lattice_angstrom": [[6.157, 6.157, 0.0], [-6.157, 6.157, 0.0], [1.943, 0.349, 39.042]], "species": ["Te", "Te", "Te", "Te", "Te", "Te", "Te", "Te", "Te", "Pt", "Pt", "Pt", "Pt", "Si", "Si", "Si", "Si", "Si", "Si", "Si", "Si", "C", "C", "C", "C", "C", "C", "C", "C", "Si", "Si", "Si", "Si", "Si", "Si", "Si", "Si", "C", "C", "C", "C", "C", "C", "C", "C", "Si", "Si", "Si", "Si", "Si", "Si", "Si", "Si", "C", "C", "C", "C", "C", "C", "C", "C", "Si", "Si", "Si", "Si", "Si", "Si", "Si", "Si", "C", "C", "C", "C", "C", "C", "C", "C", "Si", "Si", "Si", "Si", "Si", "Si", "Si", "Si", "C", "C", "C", "C", "C", "C", "C", "C", "Si", "Si", "Si", "Si", "Si", "Si", "Si", "Si", "C", "C", "C", "C", "C", "C", "C", "C", "Si", "Si", "Si", "Si", "Si", "Si", "Si", "Si", "C", "C", "C", "C", "C", "C", "C", "C", "Si", "Si", "Si", "Si", "Si", "Si", "Si", "Si", "C", "C", "C", "C", "C", "C", "C", "C", "Si", "Si", "Si", "Si", "Si", "Si", "Si", "Si", "C", "C", "C", "C", "C", "C", "C", "C", "Si", "Si", "Si", "Si", "Si", "Si", "Si", "Si", "C", "C", "C", "C", "C", "C", "C", "C", "Si", "Si", "Si", "Si", "Si", "Si", "Si", "Si", "Pt", "Pt", "Te", "Te", "Te", "Te", "Te", "Te", "Pt", "Pt", "Pt", "Te", "Te", "Te", "Te", "Te", "Te", "Pt", "Pt", "Pt", "Te", "Te", "Te", "Te", "Te", "Te", "Pt", "Pt", "Pt"], "cartesian_positions_angstrom": [[1.892, 7.696, -15.566], [-1.821, 7.752, -15.57], [-0.029, 1.571, -14.878], [4.042, 4.546, -14.83], [-3.834, 4.513, -14.798], [0.111, 4.5, -14.815], [0.063, 10.923, -12.209], [2.848, 7.511, -12.186], [-2.883, 7.834, -12.181], [0.002, 1.49, -12.167], [-0.033, 4.42, -12.146], [-3.025, 4.703, -12.125], [2.993, 4.641, -12.096], [-1.493, 4.619, -10.384], [-1.434, 1.549, -10.372], [1.445, 4.611, -10.375], [1.424, 1.559, -10.36], [4.464, 4.627, -10.332], [-4.415, 4.628, -10.316], [-1.2, 7.696, -10.271], [1.197, 7.676, -10.269], [4.612, 6.167, -9.275], [-4.599, 6.171, -9.272], [-1.545, 3.074, -9.273], [1.539, 9.248, -9.263], [-1.522, 9.258, -9.254], [1.53, 3.076, -9.26], [-1.52, 6.147, -9.246], [1.509, 6.136, -9.237], [-6.155, 6.153, -8.178], [3.087, 9.223, -8.176], [3.062, 6.166, -8.181], [-3.085, 9.23, -8.18], [-3.06, 6.174, -8.174], [-0.007, 3.073, -8.168], [0.005, 9.275, -8.148], [-0.004, 6.136, -8.13], [-3.078, 4.62, -7.093], [3.078, 4.619, -7.093], [-0.001, 1.533, -7.085], [3.076, 7.695, -7.082], [-3.074, 7.702, -7.081], [0.001, 7.708, -7.078], [0.004, 10.794, -7.068], [-0.005, 4.601, -7.062], [-4.617, 7.696, -5.99], [4.617, 7.693, -5.99], [4.612, 4.623, -5.989], [-4.61, 4.624, -5.987], [1.543, 4.614, -5.988], [1.54, 7.7, -5.986], [-1.538, 7.702, -5.986], [-1.546, 4.613, -5.984], [-1.542, 3.075, -4.9], [-1.54, 6.158, -4.903], [-4.615, 6.16, -4.901], [1.541, 3.077, -4.901], [1.539, 6.157, -4.903], [1.541, 9.239, -4.902], [-1.54, 9.24, -4.901], [4.616, 6.158, -4.9], [0.0, 0.0, -3.81], [0.0, 3.079, -3.81], [-3.079, 3.079, -3.81], [-3.079, 6.157, -3.81], [3.079, 3.079, -3.81], [3.079, 6.157, -3.81], [0.0, 6.157, -3.81], [0.0, 9.236, -3.81], [0.0, 1.539, -2.721], [0.0, 4.618, -2.721], [-3.079, 4.618, -2.721], [-3.079, 7.696, -2.721], [3.079, 4.618, -2.721], [3.079, 7.696, -2.721], [0.0, 7.696, -2.721], [0.0, 10.775, -2.721], [1.539, 10.775, -1.633], [1.539, 1.539, -1.633], [4.618, 7.696, -1.633], [-1.539, 4.618, -1.633], [-1.539, 7.696, -1.633], [4.618, 4.618, -1.633], [1.539, 4.618, -1.633], [1.539, 7.696, -1.633], [-4.618, 6.157, -0.544], [1.539, 3.079, -0.544], [-1.539, 3.079, -0.544], [-1.539, 6.157, -0.544], [-1.539, 9.236, -0.544], [4.618, 6.157, -0.544], [1.539, 6.157, -0.544], [1.539, 9.236, -0.544], [-3.079, 3.079, 0.544], [-3.079, 6.157, 0.544], [0.0, 0.0, 0.544], [0.0, 3.079, 0.544], [0.0, 6.157, 0.544], [0.0, 9.236, 0.544], [3.079, 3.079, 0.544], [3.079, 6.157, 0.544], [-3.079, 4.618, 1.633], [-3.079, 7.696, 1.633], [0.0, 1.539, 1.633], [0.0, 4.618, 1.633], [0.0, 7.696, 1.633], [0.0, 10.775, 1.633], [3.079, 4.618, 1.633], [3.079, 7.696, 1.633], [4.618, 7.696, 2.721], [-1.539, 4.618, 2.721], [-4.618, 4.618, 2.721], [1.539, 1.539, 2.721], [1.539, 4.618, 2.721], [1.539, 7.696, 2.721], [-1.539, 7.696, 2.721], [4.618, 4.618, 2.721], [-1.539, 3.079, 3.81], [-1.539, 6.157, 3.81], [-4.618, 6.157, 3.81], [1.539, 3.079, 3.81], [1.539, 6.157, 3.81], [1.539, 9.236, 3.81], [-1.539, 9.236, 3.81], [4.618, 6.157, 3.81], [0.0, 0.001, 4.898], [0.0, 3.079, 4.904], [-3.078, 3.079, 4.905], [-3.079, 6.158, 4.898], [3.079, 3.079, 4.905], [3.079, 6.157, 4.898], [0.0, 6.157, 4.896], [0.0, 9.236, 4.904], [0.001, 7.688, 5.986], [0.001, 10.782, 5.988], [0.001, 4.626, 5.988], [0.0, 1.534, 5.99], [-3.078, 4.625, 5.991], [-3.075, 7.691, 5.992], [3.079, 4.625, 5.991], [3.076, 7.69, 5.991], [-4.619, 4.628, 7.08], [4.621, 4.628, 7.08], [4.617, 7.687, 7.081], [-4.616, 7.687, 7.08], [-1.536, 4.633, 7.081], [1.534, 7.684, 7.082], [1.538, 4.633, 7.081], [-1.533, 7.684, 7.082], [1.53, 9.231, 8.142], [-1.542, 3.086, 8.141], [-1.527, 9.231, 8.143], [1.544, 3.086, 8.141], [-4.611, 6.157, 8.191], [4.614, 6.157, 8.191], [-1.528, 6.159, 8.203], [1.53, 6.159, 8.203], [3.067, 9.24, 9.209], [-3.065, 9.24, 9.21], [0.001, 3.076, 9.21], [0.002, 9.243, 9.237], [0.002, 12.312, 9.289], [-3.07, 6.158, 9.3], [3.073, 6.158, 9.3], [0.001, 6.16, 9.329], [0.002, 1.569, 10.308], [3.075, 7.734, 10.331], [-3.071, 7.735, 10.331], [3.099, 4.587, 10.337], [-3.096, 4.586, 10.337], [0.002, 10.748, 10.343], [0.002, 4.592, 10.377], [0.002, 7.72, 10.41], [1.573, 4.244, 11.383], [-1.57, 4.244, 11.382], [1.531, 1.726, 11.42], [-1.527, 1.726, 11.418], [-1.57, 8.045, 11.427], [1.574, 8.045, 11.428], [1.522, 10.642, 11.478], [-1.518, 10.643, 11.478], [-4.662, 6.252, 13.131], [4.672, 6.254, 13.133], [1.97, 6.066, 13.232], [-1.963, 6.065, 13.23], [-1.962, 2.193, 14.947], [1.988, 2.183, 14.948], [0.009, 8.508, 15.04], [0.011, 11.424, 15.16], [-2.048, 7.949, 16.63], [2.08, 7.948, 16.62], [0.01, 1.667, 16.673], [-0.002, 4.189, 17.825], [4.033, 4.306, 17.857], [-4.051, 4.294, 17.922], [0.021, 7.461, 18.24], [4.078, 7.366, 18.266], [-4.051, 7.346, 18.267], [-2.032, 3.701, 19.574], [2.039, 3.664, 19.528], [0.005, 9.884, 19.508], [2.028, 6.07, 20.829], [0.086, -0.119, 20.959], [-2.11, 6.024, 20.968], [2.06, 9.239, 21.271], [-0.01, 3.096, 21.223], [-2.001, 9.281, 21.199], [0.018, 5.528, 22.532], [4.075, 5.534, 22.489], [-4.1, 5.516, 22.732]]}}], "notes_on_the_results": {"notes": ["at electron barriers under 0.02 eV the Fermi level is inside r²SCAN's own conduction band, whose electrons may hold the barrier up", "the search could add or remove atoms at the chemical potentials given, as if from a reservoir, and the interface energy includes what that gained; had the two crystals been their only source, with pure elements left over, the same cells would give 1.84 J/m², or less if those elements reacted in turn"]}, "run_times": ["structure search with the learned potential PET-MAD, 3 runs (168 to 224 atoms): 717 to 1,276 s each on 16 vCPUs (AMD EPYC, Intel Xeon).", "r²SCAN relaxation in our DFT code, 3 runs (168 to 224 atoms): 267 to 458 s each on 16 vCPUs (Intel Xeon).", "r²SCAN single point in our DFT code (168 atoms): 1,145 s on 16 vCPUs (Intel Xeon).", "r²SCAN single point in our DFT code, 2 runs (210 to 224 atoms): 290 to 761 s each on 16 vCPUs (Intel Xeon)."]}